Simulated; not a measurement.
{"property": "migration barrier, by several methods", "host": "ZnS", "host_structure": "zinc-blende", "defect": "interstitial P", "charge": -1, "unpaired_electrons": 0, "definition": "The highest point of the lowest path that was found on which the guest can travel without end in at least one direction, counted from the defect's lowest form (a form is a relaxed local minimum), at a fixed charge and spin. As for diffusion in equilibrium, the path needn't pass through that form, though a guest that starts there has to get out of it first. The guest may take a host atom's site while that atom stays beside it (within 3.3 Å for the lowest form, unless the path has a lower one, and about 4.7 Å on the way, or 0.3 Å more in the larger cell). It leaves out the energy to form the defect, and any trapping at others. That path is r²SCAN's, for travel in all three dimensions. A rough first look in r²SCAN tried the charges +3, +1, 0 and −1. This one was taken as the lowest of those over part of the gap. It needn't be the stable one at a given Fermi level.", "in_every_method": "The structures are r²SCAN's, in fixed supercells on the host's r²SCAN lattice, and the other methods' values are at those. A method shares the doubts of those that it builds on. There is no zero-point, thermal or spin–orbit term, and the two functionals have no added dispersion term. The values are for supercells with no spin polarisation, and a state with opposite moments on two parts of the defect can be lower. A charged cell has a uniform background, and no correction, which would nearly cancel in a barrier.", "check_against_measurements": "Only the two functionals were set against measurements of anything like this defect. The search can miss a lower form or path, which no later method would mend, and a measured barrier can include trapping or be along a harder direction.", "methods": [{"method": "r²SCAN", "program": "dft", "how": "Plane-wave PAW DFT, on the host's r²SCAN lattice, with the supercell fixed and all atoms free. Forms were relaxed from many starts and joined by climbing-image elastic bands, in r²SCAN at 420 eV, in 64 sites with 2×2×2 k-points. The search then went on from its low forms and hops in 216 sites with one mean-value k-point. In all it took 107 relaxations and 82 bands in r²SCAN. r²SCAN's barrier is from single points on the deciding structures, at 520 eV with 2×2×2 k-points. Those runs were made earlier, and aren't among the times below.", "known_error": "It missed 10 loosely measured barriers of interstitials, most in nitrides, by 0.43 eV on average (at worst 1.15 too low).", "barrier_eV": 0.83}, {"method": "HSE06", "program": "dft", "how": "r²SCAN's value, plus the change from r²SCAN to HSE06 in self-consistent single points, in 64 sites at 520 eV with 2×2×2 k-points.", "known_error": "With its own structures it did about as well as r²SCAN on those.", "barrier_eV": 0.82}, {"method": "RPA+ on r²SCAN's orbitals", "program": "dft", "how": "r²SCAN's value, plus the change from r²SCAN to exact exchange with random-phase correlation and a local short-range correction, evaluated once on r²SCAN's orbitals. That is for the whole cell of 64 sites at 500 eV, without the cores' correlation, at the one k-point (½, ½, 0).", "known_error": "It wasn't checked on this sort of defect, and was no nearer than r²SCAN to other guests' measured barriers. Another k-point moved its change by up to 0.24 eV in a test with a small gap, and by 0.03 or less in four others.", "barrier_eV": 0.81, "each_run_with_its_scf": ["16.1 minutes on 32 vCPUs, with 18 GiB", "16.4 minutes on 32 vCPUs, with 18 GiB"]}, {"method": "RPA+ on HSE06's orbitals", "program": "dft", "how": "HSE06's value, plus the change from HSE06 to exact exchange with random-phase correlation and a local short-range correction, evaluated once on HSE06's orbitals. That is for the whole cell of 64 sites at 500 eV, without the cores' correlation, at the one k-point (½, ½, 0).", "known_error": "It wasn't checked on this sort of defect, and was no nearer than r²SCAN to other guests' measured barriers. Other k-points moved its change by up to 0.05 eV in five hops in Si and Ge.", "barrier_eV": 0.82, "each_run_with_its_scf": ["20.6 minutes on 32 vCPUs, with 24 GiB", "22.0 minutes on 32 vCPUs, with 24 GiB"]}, {"method": "CCSD(T) embedded in RPA+", "program": "dft", "how": "The value in RPA+ on HSE06's orbitals, plus the change when coupled cluster with singles, doubles and perturbative triples replaces it for 86 electrons on and around 1 P, 4 Zn and 5 S, in the same cell and at the same k-point. It keeps about 8 to 11 virtual natural orbitals for each occupied one, with an MP2 correction for more. The rest of the crystal stays in RPA+.", "known_error": "It wasn't checked on this sort of defect, and was no nearer than r²SCAN to other guests' measured barriers. A larger region or more virtual orbitals moved it by up to 0.03 eV in five simple closed-shell hops.", "barrier_eV": 0.85, "each_run_with_its_scf_and_rpa": ["102.4 minutes on 60 vCPUs, with 51 GiB", "96.5 minutes on 60 vCPUs, with 52 GiB"]}], "warnings_in_those_runs": {"correlation_precision": "With these settings, the correlated method runs partly below double precision."}, "structures": {"about": "r²SCAN's places in the smaller cell, in Å, of the atoms near the change, at the minimum and then at the saddle, where like atoms are paired by nearness. The saddle needn't lie beside the minimum, so the arrows needn't show a single hop, and an atom's periodic image may be nearer to the guest than the place that is shown. A star marks CCSD(T)'s region.", "unit_cell_ang": [[5.389, 0.0, 0.0], [0.0, 5.389, 0.0], [0.0, 0.0, 5.389]], "supercell_ang": [[0.0, -10.778, 0.0], [-10.778, 0.0, 0.0], [0.0, 0.0, -10.778]], "atoms": ["P* 0.00 0.00 0.00 → 0.60 -0.09 0.12", "Zn* 3.64 1.74 1.73 → 2.81 1.14 1.19", "S* -1.45 1.47 0.17 → -1.11 1.16 0.17", "Zn* 0.95 -0.95 1.81 → 1.05 -1.21 2.00", "Zn* -1.65 -1.14 -1.10 → -1.66 -0.89 -0.92", "Zn* 1.14 1.65 -1.11 → 1.18 1.78 -1.22", "S* 2.31 3.06 0.37 → 2.27 3.20 0.31", "S* 2.32 0.40 3.12 → 2.30 0.30 3.28", "S* 5.01 0.39 0.40 → 4.89 0.36 0.37", "S* 4.94 3.10 3.13 → 4.89 3.01 3.03", "S 2.30 -2.31 0.37 → 2.43 -2.45 0.40", "Zn 3.68 -0.98 -0.96 → 3.67 -1.05 -1.04", "S 2.48 0.33 -2.47 → 2.49 0.35 -2.53"]}, "run_times": ["r²SCAN single point, in the DFT code, 2 runs (65 atoms): 17 to 18 s each on 16 vCPUs (AMD EPYC).", "HSE06 single point, in the DFT code, 2 runs (65 atoms): 99 to 117 s each on 16 vCPUs (AMD EPYC).", "RPA+ single point on r²SCAN's orbitals, in the DFT code, 2 runs (65 atoms): 969 to 987 s each on 32 vCPUs (AMD EPYC).", "RPA+ single point on HSE06's orbitals, in the DFT code, 2 runs (65 atoms): 1,240 to 1,319 s each on 32 vCPUs (AMD EPYC).", "CCSD(T) within RPA+ single point on HSE06's orbitals, in the DFT code, 2 runs (65 atoms): 5,790 to 6,143 s each on 60 vCPUs (Intel Xeon)."]}